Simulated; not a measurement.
{"formula": "Ca2Rh3CuSn4", "space_group": "P-4m2", "property": "optical response and colour of a metal", "method": {"name": "r²SCAN", "program": "dft", "known_error": "In our tests on 21 metals, its reflectance near 633 nm missed the measured one by 4 percentage points in the median, but by 19 to 28 in copper, TiN and AuAl₂, and in an earlier test by 38 in VN."}, "notes": ["The spectrum is that of independent particles, without local fields or spin–orbit coupling. The free electrons' damping isn't calculated, but taken as 0.1 eV. The transitions between bands are smeared by 0.1 eV, and their lifetimes, which would smooth peaks and dips, are left out.", "A reflectance is a flat surface's at normal incidence, and the colour is that of its mirror reflection in daylight. They and ε are means over polarisations. The film is free-standing and has that mean ε, and the sunlight is AM1.5G. The sphere is far smaller than the wavelength, and a value for a range is a mean over photon energy.", "The lowest plasmon is taken as the first energy at which ε₁ rises through zero with an ε₂ under 2, or under 5 if that zero is sharp. The strongest peak of energy loss can lie far higher. Over 8 eV ε₁ often grazes zero, so the plasmon can be many eV wide, and another zero could have counted. Its energy hasn't been tested against measurement."], "values": {"unscreened_plasma_energy_of_free_electrons_eV": 4.36, "least_unscreened_plasma_energy_over_polarisations_eV": 3.14, "polarisation_of_plasmon_and_onset": "across c", "lowest_plasmon_eV": 12.34, "interband_onset_eV": null, "reflectance_percent": {"450 nm": 43, "550 nm": 56, "633 nm": 59, "650 nm": 62}, "permittivity_at_633_nm": {"ε1": -6.4, "ε2": 9.1}, "interband_ε2": {"0.5 eV": 95, "0.75 eV": 52, "1 eV": 31, "1.25 eV": 23, "1.5 eV": 14, "2 eV": 9.0, "3 eV": 7.1, "5 eV": 6.7}, "plasmonic_quality_−ε1/ε2_at_633_nm": 0.7, "colour_CIELAB": {"L*": 79, "a*": 0, "b*": 12, "C*": 12}, "sunlight_absorbed_by_an_opaque_piece_percent": 34, "daylight_through_a_10_nm_film_percent": 43, "width_of_hyperbolic_range_eV": 0.0, "absorption_of_a_small_sphere_in_water_um2_per_um3": {"400 to 700 nm": 31, "700 to 1350 nm": 5.0}, "mean_interband_ε2_from_800_to_2500_nm": 38}, "structure": {"cell": {"a": 4.507, "c": 10.541}, "sites": [["Ca", "2g", 0, 0.5, 0.2429], ["Rh", "1a", 0, 0, 0], ["Rh", "2g", 0, 0.5, 0.631], ["Cu", "1b", 0.5, 0.5, 0], ["Sn", "1c", 0.5, 0.5, 0.5], ["Sn", "1d", 0, 0, 0.5], ["Sn", "2g", 0, 0.5, 0.8758]], "relaxed_in": "r²SCAN", "starting_structure": "a calculated one from the Alexandria database"}, "ground_state": {"method": "r²SCAN", "program": "dft", "energy_above_hull_meV_per_atom": 73, "magnetic_order": "none"}, "notes_on_the_results": {"notes": ["The free electrons' plasma energy is 4.36 eV (4.9 across c and 3.1 along c). The plasmon is given for light polarised across c, where the crystal conducts best. That polarisation's ε₁ first rises through zero at 3.45 eV, but with an ε₂ of 5.7 that is too damped to count as a plasmon. The lowest zero that is sharp, or has little loss, is the plasmon at 12.34 eV.", "Up to 8 eV, the mean ε₂ of the transitions between bands has a local peak of 6.9 at 4.8 eV. For light polarised across c, the ε₂ of the transitions between bands is already over 1 at 0.3 eV, the lowest energy that is looked at, so no onset is given. A clear window, in which it stays under 1 just above the plasmon, is looked for only where the plasmon lies under 5 eV.", "At 633 nm, by axis, ε is −5.1 + 9.4i across c and −8.8 + 8.5i along c. Depending on the polarisation, it reflects 56% across c and 67% along c, a contrast of 11 points.", "Between 0.5 and 5 eV, a small sphere of it in water absorbs with its most prominent peak at 3.32 eV, where its cross-section for each volume is 51 μm² per μm³ and ε is −1.1 + 5.3i for the polarisation that absorbs most. The sphere's plasmon needs ε₁ near −3.5 and a small ε₂.", "From 4.59 eV to 5.61 eV, ε₁ is negative for one polarisation and positive for another, and that is the widest of several such stretches. But to count as hyperbolic it has to be larger in size than ε₂ in both, and no such range is 0.05 eV wide. Within that stretch it comes nearest at 5.35 eV, where ε is 1.2 + 7.6i across c and −0.79 + 5.2i along c."]}, "run_times": {"this_property": ["r²SCAN single point with independent-particle optics (10 atoms, 294 k-points, 147-point k-mesh for the optics, 164 bands, k·p interpolation between the k-points): 97 s on 4 vCPUs (AMD EPYC)."]}}